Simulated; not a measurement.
{"formula": "MgNiO2", "space_group": "I4_1/amd", "property": "electronic permittivity and Born charges", "method": {"name": "HSE06 perturbation theory, with the ions held, on the structure from r²SCAN+U (U = 2.4 eV on Ni), in its magnetic order and averaged over that order's domains", "program": "dft", "known_error": "In our tests of HSE06 on 15 magnetic insulators, beside four in which it gave no value or didn't finish, the electronic permittivity was typically 6% from the measured one, and no crystal's mean error was much over 10%, except in two compounds of Eu, whose values were 20 and 51% too high."}, "notes": ["The indices and the reflectance, at normal incidence, hold well below the gap and above the vibrations, and the polarisability is by Clausius and Mossotti's relation. A single permittivity is a mean over directions, and the single index and the reflectance follow from the mean electronic permittivity. The principal indices are listed lowest first, and the birefringence is their spread.", "Tensors have x along a and y in the plane of a and b, and a Born tensor is that of the atom at its site's listed position, with a row for each direction of the field.", "The structure's stability wasn't tested in HSE06.", "The remaining notes are on the crystal's structure and ground state.", "In our tests on oxides of divalent Mn or Ni, the gap in r²SCAN with a U was mostly too narrow, by up to 1.8 eV.", "r²SCAN+U can choose the wrong magnetic order, or give one to a crystal that really has none."], "caution": "Some of these results are doubtful; see the notes after them.", "values": {"electronic_permittivity": 3.98, "refractive_index": 1.99, "principal_refractive_indices": [1.941, 2.022, 2.022], "birefringence": 0.081, "reflectance_below_the_gap": 0.11, "electronic_polarisability_Å3_per_formula_unit": 4.37, "electronic_permittivity_tensor": [[4.09, 0, 0], [0, 4.09, 0], [0, 0, 3.77]], "born_charges_e": [{"site": "Mg", "mean": 2.09, "tensor": [[2.05, 0, 0], [0, 2.05, 0], [0, 0, 2.17]]}, {"site": "Ni", "mean": 2.03, "tensor": [[2.07, 0, 0], [0, 2.07, 0], [0, 0, 1.95]]}, {"site": "O", "mean": -2.06, "tensor": [[-2.44, 0, 0], [0, -1.68, 0], [0, 0, -2.06]]}]}, "structure": {"origin_choice": 2, "cell": {"a": 4.191, "c": 8.371}, "sites": [["Mg", "4a", 0, 0.75, 0.125], ["Ni", "4b", 0, 0.25, 0.375], ["O", "8e", 0, 0.25, 0.1244]], "relaxed_in": "r²SCAN+U (U = 2.4 eV on Ni)", "starting_structure": "a calculated one from the Alexandria database"}, "ground_state": {"method": "r²SCAN+U", "program": "dft", "energy_above_hull_meV_per_atom": 0, "magnetic_order": "antiferromagnetic"}, "notes_on_the_results": {"notes": ["The field's k-mesh was a little too coarse. So HSE06's response is corrected by half of the change that PBEsol+U shows from that mesh to a converged one, since HSE06's electronic permittivity changed by about that share in our tests. Uncorrected, the mean electronic permittivity is 3.94."]}, "run_times": {"this_property": ["HSE06 single point (16 atoms, 16 k-points, spin-polarised): 17 s on 16 vCPUs (AMD EPYC).", "HSE06 DFPT permittivity and Born charges with their ground state (16 atoms, 16 k-points, spin-polarised): 10 min on 16 vCPUs (AMD EPYC).", "PBEsol+U single point (16 atoms, 60 k-points, spin-polarised): 12 s on 4 vCPUs (AMD EPYC).", "PBEsol+U single point (16 atoms, 280 k-points, spin-polarised): 10 s on 16 vCPUs (AMD EPYC).", "PBEsol+U single point with band energies, 3 runs (16 atoms, 280 k-points, spin-polarised): from 9 s (bands at 10 k-points) to 25 s (bands at 122 k-points) on 16 vCPUs (AMD EPYC), summing to 49 s.", "PBEsol+U DFPT permittivity and Born charges with their ground state (16 atoms, 16 k-points, spin-polarised): 85 s on 4 vCPUs (AMD EPYC).", "PBEsol+U DFPT permittivity and Born charges with their ground state (16 atoms, 60 k-points, 960-point k-mesh for the field's response in a reduced basis, spin-polarised): 4.4 min on 32 vCPUs (AMD EPYC).", "Together these used 5.6 vCPU-hours."]}}